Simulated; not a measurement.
{"formula": "SnO2", "space_group": "P4_2/mnm", "property": "the electronic and static permittivities, Born charges and optical vibrations at Γ", "method": {"name": "the dielectric response, starting from the crystal as relaxed in LDA", "program": "our DFT code", "run_in": "LDA", "as_run": ["Our DFT code calculated the response to a field and the vibrations at Γ by perturbation theory in LDA, for the relaxed crystal."], "by_quantity": ["birefringence: LDA, of the electrons alone, at long wavelengths; in size", "refractive index: LDA, of the electrons alone, at long wavelengths"], "in_general": "Perturbation theory gives the electronic permittivity and, except in most magnets, the Born charges. Where it can't take the ground state's functional, another stands in. Harmonic vibrations give the ions' part. Against measurements, r²SCAN's electronic permittivity was typically 5% off (HSE06's 2%), at worst 31% high or 66% low, and the top frequency 3%. Across 120 crystals, r²SCAN's static permittivity was typically 4% off below 20, and 21% above. Our DFT code gives the electrons' response and force constants. A repeat uses VASP. Our own scripts take slopes where runs give only forces or Berry phases, impose symmetry and sum rules, find the modes, and apply Gonze and Lee's formulas.", "caveats": ["In our tests r²SCAN's ε∞ was 7% above measurement in GaAs, but 29% in Cu₂O, whose band edge has d states."]}, "notes": ["Our DFT code calculated the response to a field and the vibrations at Γ by perturbation theory in LDA, for the relaxed crystal."], "caution": "Some of these results are doubtful; see the notes after them.", "values": {"electronic_permittivity": 4.54, "static_permittivity": 12.0, "refractive_index": 2.131, "birefringence": 0.078, "lowest_optical_vibration_at_Γ_in_cm⁻¹": 103, "highest_vibration_at_Γ_without_the_longitudinal_shift_in_cm⁻¹": 755, "highest_vibration_at_Γ_with_the_longitudinal_shift_in_cm⁻¹": 755}, "structure": {"cell": {"a": 4.723, "c": 3.19}, "sites": [["Sn", "2a", 0, 0, 0], ["O", "4f", 0.3061, 0.3061, 0]], "relaxed_in": "LDA", "starting_structure": "a measured one from the Crystallography Open Database"}, "notes_on_the_results": {"notes": ["Electronic permittivity ε∞, with the ions held: 4.43 in the plane of a and b and 4.77 along c, with a mean of 4.54. Well below the gap and above the vibrations, the mean gives a refractive index of 2.131, and the birefringence is 0.078, with the higher index for a field along c. In LDA, whose gaps are usually too narrow, the least direct gap is only 1.16 eV, so the index and the figures that follow from it may be too large. In our tests r²SCAN's ε∞ was 7% above measurement in GaAs, but 29% in Cu₂O, whose band edge has d states.", "Born charges in e, as means over directions: Sn +4.26 (principal values +3.67, +4.53 and +4.58), O −2.13 (principal values −2.79, −2.27 and −1.33).", "Static permittivity, with the ions free and the cell held: 13.0 in the plane of a and b and 10.1 along c, with a mean of 12.0. Of the 7.48 that the ions add to the mean, 3.88 comes from the vibration at 224 cm⁻¹ (kinetic energy 79% O and 21% Sn), 1.77 from that at 461 cm⁻¹ (79% O and 21% Sn) and 1.25 from that at 597 cm⁻¹ (92% O). The polar vibrations' mean frequency, weighted by what each adds and taken over inverse squares, is 278 cm⁻¹.", "Optical vibrations at Γ, without the longitudinal shift, in cm⁻¹: 103, 146, 224* (×2), 281* (×2), 348, 461*, 467 (×2), 559, 597* (×2), 627, 755. Those marked * are infrared-active. The lowest one's kinetic energy is 100% O, and the highest one's 100% O. With the field that a long polar wave brings, the polar vibrations reach 733 cm⁻¹ at most, so the highest frequency is still the 755 of one that isn't polar."], "on_the_method": {"caveats": ["In LDA, whose gaps are usually too narrow, the least direct gap is only 1.16 eV, so the index and the figures that follow from it may be too large."]}}, "run_times": {"this_calculation": ["Our DFT code, LDA DFPT Γ-point phonons, permittivity and Born charges with their ground state (6 atoms, 300 k-points, 1,200-point k-mesh for the field's response in a reduced basis): 92 s on 4 vCPUs (Intel Xeon)."]}}